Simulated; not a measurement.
{"formula": "SrPd2Al3", "space_group": "P6/mmm", "property": "relaxed structure and formation energy", "method": {"name": "r²SCAN", "program": "dft", "known_error": "On alloys and other crystals with few anions or none in our tests, it missed measured formation enthalpies by 0.05 eV per atom and volumes by 1.5% on average. Its competing phases and elements may have used any of our builds. Put on one zero, their energies agreed within 0.13 meV per atom in nine of ten, but about one magnetic run in fifty ended in another state."}, "notes": ["A learned potential took the relaxation's first steps, and DFT finished it. No distortion of lower symmetry was looked for, except any that an order of spins or orbitals brings, so the crystal may be unstable against one.", "The hull is built from a list of measured and predicted phases of these elements, in the same method. Most of those were relaxed by a learned potential and then loosely by DFT, which in a few left the potential's cell as it was.", "In our tests the cohesive energies of 22 transition metals missed by 0.4 eV per atom on average, and a compound carries its elements' errors in proportion.", "The states at the Fermi level are averaged over about 0.1 eV.", "A label such as Sr1 counts that element's sites, in the structure's order.", "The formation energy is relative to fcc Sr (ferromagnetic in r²SCAN, unlike the real metal; the moments lower that metal by about 8 meV per Sr atom), fcc Pd (ferromagnetic in r²SCAN, unlike the real metal; the moments lower that metal by about 10 meV per Pd atom) and fcc Al.", "Our list of phases has no other structure of this formula, so none was compared."], "structure": {"cell": {"a": 9.581, "c": 4.25}, "sites": [["Sr", "1a", 0, 0, 0], ["Sr", "2d", "1/3", "2/3", 0.5], ["Pd", "6l", 0.1833, 0.3666, 0], ["Al", "3f", 0.5, 0, 0], ["Al", "6k", 0.3033, 0, 0.5]], "relaxed_in": "r²SCAN", "before_relaxation": {"source": "a guess, made by putting other elements into another crystal's structure, and relaxing or resizing it with learned potentials", "space_group": "P6/mmm", "cell": {"a": 9.572, "c": 4.251}, "sites": [["Sr", "1a", 0, 0, 0], ["Sr", "2d", "1/3", "2/3", 0.5], ["Pd", "6l", 0.1827, 0.3654, 0], ["Al", "3f", 0.5, 0, 0], ["Al", "6k", 0.3036, 0, 0.5]]}}, "values": {"formation_energy_eV_per_atom": -0.749, "energy_above_hull_meV_per_atom": 3, "cohesive_energy_eV_per_atom": 4.21, "band_gap_eV": 0.0, "states_at_fermi_level_per_eV_per_atom": 0.42, "unenhanced_sommerfeld_coefficient_mJ_per_K2_per_mol_of_atoms": 0.99, "density_g_per_cm3": 5.62, "volume_Å3_per_atom": 18.77, "magnetic_order": "none", "dimensions_of_bonding": 3, "is_polar": false, "nearest_neighbours_Å": {"Pd–Al": 2.63, "Sr–Pd": 3.04}, "neighbours": {"Sr1": "6 Pd at 3.04 Å and 12 Al at 3.60 Å", "Sr2": "6 Pd at 3.27 Å and 12 Al (6 at 3.35 and 6 at 3.49 Å)", "Pd": "6 Al (4 at 2.63 and 2 at 2.64 Å), 2 Pd at 3.04 Å and 3 Sr (1 at 3.04 and 2 at 3.27 Å)", "Al1": "4 Pd at 2.64 Å, 4 Al at 2.84 Å and 4 Sr at 3.49 Å", "Al2": "4 Pd at 2.63 Å, 4 Al (2 at 2.84 and 2 at 2.91 Å) and 4 Sr (2 at 3.35 and 2 at 3.60 Å)"}, "lowest_mixture_of_other_formulas": [{"formula": "SrPdAl2", "space_group": "Cmcm", "share_of_atoms": 0.667, "formation_energy_eV_per_atom": -0.665, "structure_is_by_analogy": true}, {"formula": "PdAl", "space_group": "P2_13", "share_of_atoms": 0.333, "formation_energy_eV_per_atom": -0.926, "structure_is_from": "the Materials Project"}], "energy_above_that_mixture_meV_per_atom": 3}, "notes_on_the_results": {"notes": ["The relaxed crystal is itself among the listed phases, one built by analogy with a form of CaPd₂Al₃.", "No lower state came from starting with parallel spins."]}, "run_times": {"relaxation_and_ground_state": ["The learned potential PET-MAD, first guess at the structure, which DFT may not use (18 atoms): 12 s on 4 vCPUs (AMD EPYC).", "r²SCAN single point, 5 runs (18 atoms): from 15 s (128 k-points, light settings) to 33 s (324 k-points) on 4 vCPUs (AMD EPYC), summing to 2.2 min.", "r²SCAN relaxation (18 atoms, 144 k-points, 5 steps): 11 s on 16 vCPUs (AMD EPYC).", "r²SCAN single point with band energies (18 atoms, 144 k-points, bands at 92 k-points): 15 s on 16 vCPUs (AMD EPYC).", "Together these used 16 vCPU-minutes."]}}